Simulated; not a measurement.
{"formula": "Ca2Pd7", "space_group": "R-3m", "property": "orbital make-up of the electronic states", "method": {"name": "r²SCAN, with Löwdin's projections of the states", "program": "our DFT code", "known_error": "In our tests on 61 crystals, our DFT code and VASP agreed within 0.05 eV on a centre and 1 point on a share nine times in ten, but another choice of orbitals often changes a share by 10 to 60% of itself, and typically moves a centre by 0.1 eV, or by 0.3 for an early metal's d and 0.7 for a metal's p."}, "notes": ["Our DFT code projects the states on free atoms' orbitals, made orthogonal by Löwdin's method, and our own script averages over energy, so counts and shares are approximate.", "A shell's centre is the mean energy of the middle 80% of its filled states, over all its element's atoms, and its marks are the means around their 10% and 90% points. Its count includes its share of the bonds, so a formally empty shell has one too.", "Energies are from the Fermi level, and states are counted down to −12 eV. A shell may have gaps between its marks, so its centre is a mean and needn't be a level. Weight in a distant band can pull a mark far out, and the centre too.", "Densities of states are of both spins, and are converged to about 5%, except beside narrow peaks and in dips. Those at the Fermi level are averaged over about 0.1 eV, so beside a steep edge they take in its tail.", "The rest of the states lies in shells that aren't named, such as most elements' outer s, or in no orbital, as between the atoms. Most metals' empty p shells aren't projected on, so their neighbours' counts and shares take in part of that weight.", "The empty d shell of Ca is projected on for the shares, and not for the counts.", "The d shell of Ca is wide enough to take in part of the neighbours' states, so its weight at the Fermi level can be too high."], "caution": "The crystal's structure or ground state is in some doubt; see the notes after the results.", "values": {"filled_shells": {"Pd 4d": {"electrons_per_atom": 9.4, "centre_eV": -2.58, "lower_mark_eV": -4.3, "upper_mark_eV": -0.9}}, "states_at_the_fermi_level_per_eV_per_atom": 0.77, "mean_states_per_eV_per_atom_in_ranges_from_the_fermi_level": {"−1.5 to 0 eV": 1.36, "−0.3 to 0 eV": 0.74, "0 to 0.3 eV": 0.65, "0 to 1.5 eV": 0.36}, "shares_at_the_fermi_level_percent": {"Pd 4d": 86, "Ca 3d": 3, "the rest": 11}, "states_at_the_fermi_level_per_eV_per_atom_of_its_element": {"Ca 3d": 0.11, "Pd 4d": 0.85}}, "structure": {"cell": {"a": 5.335, "c": 39.796}, "sites": [["Ca", "6c", 0, 0, 0.3522], ["Ca", "6c", 0, 0, 0.4499], ["Pd", "3a", 0, 0, 0], ["Pd", "6c", 0, 0, 0.111], ["Pd", "6c", 0, 0, 0.2227], ["Pd", "9d", 0.5, 0, 0.5], ["Pd", "18h", 0.1654, 0.8346, 0.7215]], "relaxed_in": "r²SCAN", "starting_structure": "a calculated one from the Alexandria database"}, "ground_state": {"method": "r²SCAN", "program": "our DFT code", "energy_above_hull_meV_per_atom": 0, "magnetic_order": "ferromagnetic", "kind_of_order_is_decided_in_this_method": false}, "notes_on_the_results": {"notes": ["Within 1.5 eV of the Fermi level the density of states, per eV and atom and averaged over about 0.1 eV, is highest (2.36) at the lower end of that range. Within 1.5 eV of the Fermi level it is lowest (0.24) at +0.65 eV.", "The remaining notes are on the crystal's structure and ground state.", "The magnetic order is undecided, since the lowest states are too close to rank with confidence. DFT often gives a metal weak moments that the real one lacks, so this one's may not be real."]}, "run_times": {"this_property": ["Our DFT code, r²SCAN single point with density of states, 2 runs (18 atoms, 8×8×8 k-mesh, 14×14×14 k-mesh for the density of states, spin-polarised): 4.8 to 6.3 min each on 16 vCPUs (Intel Xeon).", "Of these, the runs added for the analysis of the shells (methods run: r²SCAN) used 1.7 vCPU-hours.", "Of these, the runs added for the analysis of the Fermi level (methods run: r²SCAN) used 76 vCPU-minutes.", "A calculation may also rest on runs that weren't added for it."]}}